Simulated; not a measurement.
{"formula": "Gd4Zr3O12", "space_group": "P-1", "property": "dielectric response", "method": {"name": "r²SCAN finite displacements for the vibrations and the Born charges, by forces and Berry phases, and HSE06 perturbation theory for the electronic permittivity, at 0 K, in its magnetic order", "program": "dft", "known_error": "In our tests of this method on magnetic insulators in which HSE06 gave a value, most of them with a U, the electronic permittivity was typically 5% from the measured one (12 crystals, whose mean errors reached 10%), and the static one typically 7% (15, many measured at room temperature, whose mean errors reached 21%)."}, "notes": ["Perturbation theory here doesn't take r²SCAN with spin, so the electronic permittivity is HSE06's, on the same structure.", "The indices and the reflectance, at normal incidence, hold well below the gap and above the vibrations, and the polarisability is by Clausius and Mossotti's relation. A single permittivity is a mean over directions, and the single index and the reflectance follow from the mean electronic permittivity. The principal indices are listed lowest first, and the birefringence is their spread.", "Tensors have x along a and y in the plane of a and b, and a Born tensor is that of the atom at its site's listed position, with a row for each direction of the field. An element's sites are numbered in the structure's order.", "The listed frequencies are harmonic, at Γ and transverse, with each degenerate set given once. Stability away from Γ wasn't calculated.", "The remaining notes are on the crystal's structure and ground state.", "The gap in r²SCAN is typically 20 to 30% too narrow, by our tests.", "r²SCAN can choose the wrong magnetic order, or give one to a crystal that really has none."], "caution": "The crystal's structure or ground state is in some doubt; see the notes after the results.", "values": {"static_permittivity": 20.6, "electronic_permittivity": 4.11, "ionic_permittivity": 16.5, "refractive_index": 2.03, "principal_refractive_indices": [2.008, 2.033, 2.043], "birefringence": 0.035, "reflectance_below_the_gap": 0.115, "electronic_polarisability_Å3_per_formula_unit": 31.3, "static_permittivity_tensor": [[19.7, 0.1, -1.3], [0.1, 19.9, -0.9], [-1.3, -0.9, 22.1]], "electronic_permittivity_tensor": [[4.13, -0.04, -0.01], [-0.04, 4.1, -0.05], [-0.01, -0.05, 4.11]], "born_charges_e": [{"site": "Gd1", "mean": 3.95, "tensor": [[3.85, 0.3, 0.08], [0.32, 4.36, 0.05], [0, 0.04, 3.64]]}, {"site": "Gd2", "mean": 3.94, "tensor": [[4.05, -0.01, -0.07], [0.22, 3.75, -0.08], [-0.28, 0.04, 4.03]]}, {"site": "Gd3", "mean": 3.94, "tensor": [[3.77, -0.34, -0.11], [-0.39, 3.58, 0.36], [-0.17, 0.26, 4.48]]}, {"site": "Gd4", "mean": 3.93, "tensor": [[4.21, -0.2, 0.32], [-0.03, 4.02, -0.12], [0.27, -0.02, 3.57]]}, {"site": "Zr1", "mean": 5.15, "tensor": [[4.9, 0.49, 0.08], [0.33, 5.33, -0.2], [-0.04, -0.11, 5.21]]}, {"site": "Zr2", "mean": 5.1, "tensor": [[5.07, -0.31, 0.46], [-0.29, 4.95, -0.12], [0.75, 0.14, 5.27]]}, {"site": "Zr3", "mean": 5.51, "tensor": [[5.84, -0.44, -0.71], [-0.69, 5.34, -0.39], [-0.42, -0.92, 5.34]]}, {"site": "O1", "mean": -2.65, "tensor": [[-2.86, 0.14, 0.49], [0.01, -2.59, 0.1], [0.51, 0.18, -2.5]]}, {"site": "O2", "mean": -2.63, "tensor": [[-2.21, 0.41, -0.04], [0.42, -3.26, 0.53], [-0.08, 0.48, -2.44]]}, {"site": "O3", "mean": -2.63, "tensor": [[-3.24, 0.58, 0.26], [0.5, -2.58, -0.03], [0.13, 0.03, -2.07]]}, {"site": "O4", "mean": -2.64, "tensor": [[-2.4, 0.19, -0.19], [0.16, -2.88, -0.01], [-0.28, -0.16, -2.64]]}, {"site": "O5", "mean": -2.64, "tensor": [[-3.28, 0.2, -0.36], [0.14, -2.38, -0.06], [-0.41, 0.03, -2.28]]}, {"site": "O6", "mean": -2.64, "tensor": [[-3.35, -0.08, -0.81], [-0.13, -2.23, -0.19], [-0.91, -0.11, -2.33]]}, {"site": "O7", "mean": -2.62, "tensor": [[-2.44, -0.29, -0.1], [-0.17, -2.5, 0.11], [0.05, 0.01, -2.92]]}, {"site": "O8", "mean": -2.6, "tensor": [[-2.52, -0.06, 0.03], [0.03, -2.7, 0.65], [0.13, 0.57, -2.58]]}, {"site": "O9", "mean": -2.58, "tensor": [[-2.89, 0.16, 0.22], [0.26, -1.94, -0.37], [0.36, -0.27, -2.91]]}, {"site": "O10", "mean": -2.62, "tensor": [[-2.02, -0.39, 0.35], [-0.35, -3.1, 0.47], [0.3, 0.35, -2.73]]}, {"site": "O11", "mean": -2.6, "tensor": [[-2.13, -0.31, 0.03], [-0.29, -3.26, 0.12], [0.02, 0.17, -2.42]]}, {"site": "O12", "mean": -2.66, "tensor": [[-2.34, -0.06, 0.08], [-0.04, -1.92, -0.82], [0.07, -0.72, -3.73]]}], "infrared_active_frequencies_cm-1": [78, 84, 98, 108, 115, 119, 128, 136, 146, 154, 167, 175, 181, 189, 194, 205, 211, 223, 247, 257, 268, 273, 282, 290, 315, 324, 331, 340, 341, 346, 351, 359, 364, 369, 379, 387, 394, 403, 409, 422, 442, 477, 483, 498, 502, 510, 538, 553, 556, 575, 595, 623, 651, 707], "permittivity_that_each_adds": [0.05, 0.05, 0.14, 0.52, 0.28, 0.04, 0.21, 0.47, 0.47, 0.48, 0.52, 0.26, 0.21, 0.61, 0.56, 0.17, 0.3, 0.38, 0.1, 2.09, 0.12, 1.02, 0.58, 0.49, 0.44, 0.58, 0.76, 0.94, 0.14, 0.28, 0.48, 0.47, 1.01, 0.27, 0.04, 0.26, 0.05, 0.17, 0.1, 0.07, 0.03, 0.01, 0.03, 0.01, 0.03, 0.02, 0.01, 0.03, 0.04, 0.03, 0.01, 0.02, 0.01, 0.01], "other_optical_frequencies_cm-1": [74, 78, 90, 101, 103, 108, 116, 121, 129, 142, 144, 159, 164, 173, 179, 187, 203, 223, 224, 230, 243, 265, 266, 282, 286, 298, 299, 308, 313, 315, 328, 328, 349, 360, 370, 381, 392, 399, 406, 419, 431, 451, 458, 464, 469, 483, 500, 507, 521, 533, 538, 569, 607, 616, 641, 664, 700], "highest_polar_longitudinal_frequency_cm-1": 720}, "structure": {"cell": {"a": 6.422, "b": 6.518, "c": 12.87, "alpha": 99.2, "beta": 99.13, "gamma": 99.34}, "sites": [["Gd", "2i", 0.1152, 0.1327, 0.4005], ["Gd", "2i", 0.1917, 0.3887, 0.6819], ["Gd", "2i", 0.206, 0.3897, 0.1811], ["Gd", "2i", 0.3567, 0.6973, 0.9489], ["Zr", "2i", 0.1075, 0.1424, 0.9049], ["Zr", "2i", 0.3524, 0.6711, 0.448], ["Zr", "2i", 0.4901, 0.9928, 0.7464], ["O", "2i", 0.0612, 0.8344, 0.9618], ["O", "2i", 0.0684, 0.4113, 0.8431], ["O", "2i", 0.0926, 0.8176, 0.462], ["O", "2i", 0.0965, 0.4367, 0.3434], ["O", "2i", 0.1804, 0.0554, 0.7185], ["O", "2i", 0.187, 0.0316, 0.2046], ["O", "2i", 0.313, 0.3994, 0.0261], ["O", "2i", 0.3297, 0.4224, 0.5325], ["O", "2i", 0.4194, 0.0733, 0.9043], ["O", "2i", 0.4289, 0.7017, 0.2962], ["O", "2i", 0.4284, 0.685, 0.7788], ["O", "2i", 0.479, 0.1168, 0.41]], "relaxed_in": "r²SCAN", "starting_structure": "a guess, made by putting other elements into another crystal's structure, and relaxing or resizing it with learned potentials"}, "ground_state": {"method": "r²SCAN", "program": "dft", "energy_above_hull_meV_per_atom": 11, "magnetic_order": "antiferromagnetic", "kind_of_order_is_decided_in_this_method": false}, "notes_on_the_results": {"notes": ["Of the 16.5 that the ions add to the mean permittivity, 2.09 comes from the vibration at 257 cm⁻¹ (kinetic energy 63% O and 28% Zr). The lowest vibration that adds 0.1 or more is at 98 cm⁻¹ (76% Gd and 15% Zr), and adds 0.14. The polar vibrations' mean frequency, weighted by what each adds and taken over inverse squares, is 211 cm⁻¹.", "The lowest optical vibration's kinetic energy is 70% Gd and 20% Zr, and the highest one's 96% O.", "The structure's symmetry forbids piezoelectricity.", "For comparison, the crystal was relaxed again and calculated wholly in PBEsol. Its volume there is 2.0% smaller. Its gap on the k-mesh is then 3.46 eV. That gives a mean electronic permittivity of 4.90 and a static one of 21.5, with the lowest vibration at 72 cm⁻¹. That relaxation, and any run in PBEsol with phonons or Berry phases, count in this record's times, but not in its values.", "The remaining notes are on the crystal's structure and ground state.", "The crystal lies 11 meV per atom above another structure of this formula, one built by analogy with a form of Y₄Zr₃O₁₂, in space group P-1 too but with its atoms arranged differently.", "The magnetic order is undecided, since the lowest states are too close to rank with confidence."]}, "run_times": {"this_property": ["r²SCAN finite-difference Γ-point phonons with their ground state (38 atoms, 24 k-points, spin-polarised): 77 min on 16 vCPUs (AMD EPYC).", "r²SCAN single point with Berry-phase polarisation, 115 runs (38 atoms, 32 k-points, spin-polarised): 30 s to 2.3 min each on 16 vCPUs, summing to 1.8 h.", "HSE06 single point (38 atoms, 9 k-points, spin-polarised): 67 s on 16 vCPUs (AMD EPYC).", "HSE06 DFPT permittivity and Born charges with their ground state (38 atoms, 9 k-points, further k-points of its own for the field's response, spin-polarised): 12 min on 32 vCPUs (AMD EPYC).", "PBEsol single point, 2 runs (38 atoms, spin-polarised): 19 s (24 k-points) and 72 s (100 k-points) on 16 vCPUs (AMD EPYC).", "PBEsol relaxation (38 atoms, 24 k-points, spin-polarised, 7 steps): 54 s on 16 vCPUs (AMD EPYC).", "PBEsol single point with band energies, 2 runs (38 atoms, 100 k-points, spin-polarised): 1.9 min (bands at 60 k-points) and 2.1 min (bands at 108 k-points) on 16 vCPUs (AMD EPYC).", "PBEsol DFPT Γ-point phonons, permittivity and Born charges with their ground state (38 atoms, 24 k-points, further k-points of its own for the field's response, spin-polarised): 12 min on 16 vCPUs (AMD EPYC).", "Together these used 61 vCPU-hours."]}}